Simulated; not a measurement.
{"formula": "SrPb2S3", "space_group": "Immm", "property": "refractive index and optical absorption", "method": {"name": "r²SCAN+rVV10 by independent particles, moved to HSE06's gap, without excitons, local fields, phonons or spin–orbit coupling", "program": "dft", "known_error": "In our tests on 54 crystals with direct gaps over 1.2 eV, it missed the refractive index measured below the gap by 3% on average, while Abbe numbers were about a quarter too high, and absorption near the edge was often only half the measured."}, "notes": ["If p, d or f levels of Pb form a band edge, spin–orbit coupling mixes them, which can brighten a weak or forbidden transition, though not one that parity forbids, and can shrink the spread between polarisations.", "The onsets share the error of HSE06's gap. In our tests on 56 compounds of Tl, Pb or Bi, HSE06 without spin–orbit coupling missed the measured gap by 0.5 eV on average, and was usually too wide.", "Coordinates of k are in the reciprocal axes of the conventional cell.", "The remaining notes are on the crystal's structure and ground state.", "Without spin–orbit coupling, the gap in r²SCAN+rVV10 of a compound of Pb, Bi or Po can be far wider than the real one, as it is in PbTe and Bi₂Te₃.", "With spin–orbit coupling a gap in r²SCAN+rVV10 is usually too narrow, so it needn't be nearer the real one than the gap without."], "caution": "Some of these results are doubtful; see the notes after them.", "values": {"refractive_index_at_long_wavelengths": 2.98, "electronic_permittivity": 8.87, "refractive_index_at_589_nm": 3.56, "refractive_index_at_589_nm_by_polarisation": {"along a": 3.29, "along b": 4.0, "along c": 3.33}, "birefringence_at_long_wavelengths": 0.244, "birefringence_at_589_nm": 0.715, "abbe_number": null, "onset_of_direct_absorption_at_1_per_μm_eV": 2.15, "onset_above_band_gap_eV": 0.18, "onset_of_direct_absorption_at_10_per_μm_eV": 2.41, "direct_absorption_at_589_nm_per_μm": 0.56, "efficiency_of_an_ideal_solar_cell_0.5_μm_thick_by_direct_absorption_percent": 17.8}, "structure": {"cell": {"a": 4.223, "b": 5.963, "c": 12.685}, "sites": [["Sr", "2a", 0, 0, 0], ["Pb", "4i", 0, 0, 0.3332], ["S", "2d", 0.5, 0, 0.5], ["S", "4j", 0.5, 0, 0.1661]], "relaxed_in": "r²SCAN+rVV10", "starting_structure": "a calculated one from the Alexandria database"}, "ground_state": {"method": "r²SCAN+rVV10", "program": "dft", "energy_above_hull_meV_per_atom": 9, "magnetic_order": "none"}, "notes_on_the_results": {"notes": ["Every transition is moved up by 0.28 eV, which makes the least direct gap 2.08 eV, as in HSE06. The band gap in HSE06 is 1.97 eV, and without phonons nothing is absorbed between the two.", "The transition across r²SCAN+rVV10's least direct gap, at a point near k = (0, 0.57, 0), is weak: its Kane energy 2|p|²/m is 0.82 eV, as a mean over polarisations (0.00 along a, 0.00 along b and 2.5 along c). The first transition at that point whose mean Kane energy is 1 eV or more lies 0.21 eV higher.", "Some polarisation reaches 1 per μm at 2.10 eV, and at 2.46 eV all of them do, a spread of 0.36 eV. By axis, it is first reached at 2.46 eV along a, 2.13 eV along b and 2.10 eV along c.", "Up to 9 eV, the mean ε₂, smoothed by 0.1 eV, has a peak of 17 at 3.9 eV.", "Light of 589 nm lies above the direct gap, so the index there is the real part of a complex one, which we haven't tested and which can change fast with the wavelength. The mean index rises by 0.4084 from 656 to 486 nm, for an Abbe number of 6.3, which doesn't count, since the crystal absorbs at or near those wavelengths.", "Sunlight (AM1.5G) offers 15.2 mA/cm² above the band gap of 1.97 eV, of which a film 500 nm thick on a mirror, with no reflection at its front, absorbs 11.6 by direct transitions. With only the radiative loss of a perfect absorber with that gap, a film's efficiency would be 17.8%.", "Spin–orbit coupling, which is left out, narrows the least direct gap by 0.73 eV, and may move the onsets by as much. The absorption at 589 nm could then be much stronger. A solar cell's efficiency could be far from this one."]}, "run_times": {"this_property": ["HSE06 single point with band energies (6 atoms, 72 k-points, bands at 4 k-points): 13 s on 16 vCPUs (AMD EPYC).", "r²SCAN+rVV10 single point with independent-particle optics (6 atoms, 120 k-points, 60-point k-mesh for the optics, 63 bands, k·p interpolation between the k-points): 32 s on 4 vCPUs (AMD EPYC).", "r²SCAN+rVV10 single point with independent-particle optics (6 atoms, 120 k-points, 1 k-point for the optics, 17 empty bands): 15 s on 4 vCPUs (AMD EPYC).", "Together these used 6.6 vCPU-minutes."]}}